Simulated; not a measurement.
{"formula": "Mo2Zn9Ga3", "space_group": "P-3m1", "property": "optical response and colour of a metal", "method": {"name": "r²SCAN", "program": "dft", "known_error": "In our tests on 21 metals, its reflectance near 633 nm missed the measured one by 4 percentage points in the median, but by 19 to 28 in copper, TiN and AuAl₂, and in an earlier test by 38 in VN."}, "notes": ["The spectrum is that of independent particles, without local fields or spin–orbit coupling. The free electrons' damping isn't calculated, but taken as 0.1 eV. The transitions between bands are smeared by 0.1 eV, and their lifetimes, which would smooth peaks and dips, are left out.", "A reflectance is a flat surface's at normal incidence, and the colour is that of its mirror reflection in daylight. They and ε are means over polarisations. The film is free-standing and has that mean ε, and the sunlight is AM1.5G. The sphere is far smaller than the wavelength, and a value for a range is a mean over photon energy.", "The lowest plasmon is taken as the first energy at which ε₁ rises through zero with an ε₂ under 2, or under 5 if that zero is sharp. The strongest peak of energy loss can lie far higher. Over 8 eV ε₁ often grazes zero, so the plasmon can be many eV wide, and another zero could have counted. Its energy hasn't been tested against measurement."], "structure": {"cell": {"a": 5.421, "c": 8.686}, "sites": [["Mo", "2d", "1/3", "2/3", 0.2606], ["Zn", "3e", 0.5, 0, 0], ["Zn", "6i", 0.1598, 0.8402, 0.7586], ["Ga", "3f", 0.5, 0, 0.5]], "relaxed_in": "r²SCAN", "starting_structure": "a calculated one from the Materials Project"}, "values": {"unscreened_plasma_energy_of_free_electrons_eV": 4.14, "least_unscreened_plasma_energy_over_polarisations_eV": 4.02, "polarisation_of_plasmon_and_onset": "none, as they are those of the mean ε", "lowest_plasmon_eV": 14.45, "interband_onset_eV": null, "reflectance_percent": {"450 nm": 49, "550 nm": 41, "633 nm": 38, "650 nm": 38}, "permittivity_at_633_nm": {"ε1": 11, "ε2": 11}, "interband_ε2": {"0.5 eV": 32, "0.75 eV": 13, "1 eV": 7.2, "1.25 eV": 7.1, "1.5 eV": 11, "2 eV": 10, "3 eV": 24, "5 eV": 12}, "colour_CIELAB": {"L*": 70, "a*": 1, "b*": -9, "C*": 9}, "sunlight_absorbed_by_an_opaque_piece_percent": 53, "daylight_through_a_10_nm_film_percent": 32, "width_of_hyperbolic_range_eV": 0.0, "absorption_of_a_small_sphere_in_water_um2_per_um3": {"400 to 700 nm": 7.5, "700 to 1350 nm": 7.9}, "mean_interband_ε2_from_800_to_2500_nm": 12}, "ground_state": {"method": "r²SCAN", "program": "dft", "energy_above_hull_meV_per_atom": 0, "magnetic_order": "none"}, "notes_on_the_results": {"notes": ["The free electrons' plasma energy is 4.14 eV (4.0 across c and 4.4 along c). The mean ε₁ first rises through zero at 1.11 eV, but with an ε₂ of 7.5 that is too damped to count as a plasmon. The lowest zero that is sharp, or has little loss, is the plasmon at 14.45 eV.", "Up to 8 eV, the mean ε₂ of the transitions between bands has a local peak of 24 at 3.0 eV. It is already over 1 at 0.3 eV, the lowest energy that is looked at, so no onset is given. A clear window, in which it stays under 1 just above the plasmon, is looked for only where the plasmon lies under 5 eV.", "At 633 nm, depending on the polarisation, it reflects 37% across c and 41% along c, a contrast of 4 points.", "Between 0.5 and 5 eV, a small sphere of it in water absorbs with its most prominent peak at 1.03 eV, where its cross-section for each volume is 12 μm² per μm³ and ε is −0.21 + 5.3i for the polarisation that absorbs most. By 5 eV that cross-section has risen further, to 38. The sphere's plasmon needs ε₁ near −3.5 and a small ε₂.", "From 3.96 eV to 4.35 eV, ε₁ is negative for one polarisation and positive for another, and that is the widest of several such stretches. But to count as hyperbolic it has to be larger in size than ε₂ in both, and no such range is 0.05 eV wide. Within that stretch it comes nearest at 4.16 eV, where ε is −1.4 + 19i across c and 1.5 + 19i along c."]}, "run_times": {"this_property": ["r²SCAN single point with independent-particle optics (14 atoms, 320 k-points, 168 bands, k·p interpolation between the k-points): 2.1 min on 4 vCPUs (AMD EPYC)."]}}